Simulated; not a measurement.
{"formula": "K2PdBrCl3", "space_group": "Amm2", "property": "spin–orbit splittings at the band edges", "method": {"name": "r²SCAN with spin–orbit coupling", "program": "dft", "known_error": "In our tests on 11 semiconductors with no atom heavier than tellurium, r²SCAN's split-off energies were typically 5% under the measured ones (in Carrier and Wei, arXiv:cond-mat/0403409), while its gaps are usually too narrow, and its spin splittings have had only one test against measurement (Sakano et al., arXiv:1205.3005)."}, "notes": ["The bands, and so the gap, were made self-consistent with spin–orbit coupling, with no atom moved.", "Coordinates of k are in the reciprocal axes of the conventional cell.", "The remaining notes are on the crystal's structure and ground state.", "In our tests on compounds of Rh, Ir, Pd, Pt or Au with oxygen or a halogen, the gap in r²SCAN+rVV10 was typically 30 to 50% narrower than HSE06's, which may itself be too wide."], "values": {"r²SCAN_gap_without_the_coupling_eV": 1.53, "r²SCAN_gap_with_the_coupling_eV": 1.49, "valence_top_at": "zone-boundary point k = (0, 1, 0)", "conduction_bottom_at": "zone-boundary point k = (0, 1, 0)", "valence_spin_splitting_meV": 0, "valence_spin_splitting_coefficient_α_eV_Å": "under 0.05", "conduction_spin_splitting_meV": 0, "conduction_spin_splitting_coefficient_α_eV_Å": "under 0.05"}, "structure": {"cell": {"a": 4.062, "b": 10.299, "c": 9.721}, "sites": [["K", "4d", 0, 0.2394, 0], ["Pd", "2b", 0.5, 0, 0.2517], ["Br", "2b", 0.5, 0, 0.5024], ["Cl", "2b", 0.5, 0, 0.0113], ["Cl", "4e", 0.5, 0.2249, 0.2514]], "relaxed_in": "r²SCAN+rVV10", "starting_structure": "a calculated one from the Materials Project"}, "ground_state": {"method": "r²SCAN+rVV10", "program": "dft", "energy_above_hull_meV_per_atom": 1, "magnetic_order": "none"}, "notes_on_the_results": {"notes": ["Without the coupling, the valence edge at the zone-boundary point k = (0, 1, 0) has three levels within 358 meV. With it, the second pair of levels there lies 233 meV lower than the first, and the third 460 meV lower. The closest fit to one threefold level has a split-off energy of 233 meV. That doesn't count as a value, since levels so far apart may be unrelated, and fit by chance.", "Without the coupling, the conduction edge isn't a threefold level that lies clear of the other bands, so it gets no split-off energy.", "Spins at the valence edge: the band's two branches lie within 1 meV of each other. Near the zone-boundary point k = (0, 1, 0) they have no splitting that is linear in k, or one with a coefficient under 0.05 eV Å. The fit gives about 0.038, which is too small to be resolved here.", "Spins at the conduction edge: the band's two branches lie within 1 meV of each other. Near the zone-boundary point k = (0, 1, 0) they have no splitting that is linear in k, or one with a coefficient under 0.05 eV Å. The fit gives about 0.006, which is too small to be resolved here."]}, "run_times": {"this_property": ["r²SCAN single point, 2 runs (7 atoms): 6 s (48 k-points) and 9 s (192 k-points) on 4 vCPUs (AMD EPYC).", "r²SCAN single point with band energies, 2 runs (7 atoms, 48 k-points): 6 s (bands at 10 k-points) and 10 s (bands at 68 k-points) on 4 vCPUs (AMD EPYC).", "r²SCAN+SOC single point with band energies (7 atoms, 48 k-points, with a search for the band edges over many further k-points): 17 s on 16 vCPUs (AMD EPYC).", "Together these used 6.6 vCPU-minutes."]}}